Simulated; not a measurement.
{"stack_from_the_bottom_up": "Ir(111) | MoSi2(110)", "subject": "The electrical resistance and the adhesion of a clean, sharp join of two conductors, as at the floor of a via in a chip's wiring.", "series": ["Sharp joins with Ir(111) (what changes is the other conductor, and with it the match of the lattices)", "Sharp joins with MoSi2(110) (what changes is the other conductor, and with it the match of the lattices)"], "method": {"structure": "Plane-wave PAW r²SCAN in our DFT code, at 0 K, with a smooth cutoff centred on 570 eV and no spin–orbit coupling. The slab has 30 atoms and 18 Å², with vacuum beyond it and a dipole correction. Its crystals share one plane lattice, at which each bulk was relaxed along the normal. Each lead's outer planes keep that bulk's spacing, and the upper ones move as one block. The rest was relaxed with 40 k-points in the plane and 0.2 eV of Gaussian smearing, without spin.", "search": "The learned potentials PET-MAD-XS and PET-MAD proposed forms, in 360 relaxations and short anneals. Those varied each crystal's translation and twin, and the number of each lead's atoms at its face (by whole formula units), which come from or go to its bulk. 2 of 2 independent searches ended within 0.01 J/m² of PET-MAD's lowest. r²SCAN relaxed 5 forms, and the lowest that kept both leads' crystals whole is given. The faces, their terminations and orientation, and the repeat were chosen, and not searched. The interfaces were kept sharp, so mixing and reaction weren't tried.", "resistance": "Landauer transmission at zero bias between two semi-infinite perfect crystals, from plane-wave PAW DFT in our DFT code, in r²SCAN, PBEsol, LAK (the meta-GGA of Lebeda, Aschebrock and Kümmel) and PBEsol+SOC (with spin–orbit coupling), all on one structure. The junction's potential comes from a slab of 60 atoms, with about 15 Å or more of each crystal, k-points that span 38 Å or more, a Gaussian smearing of 0.1 eV and no search for lower electronic states. Each crystal's potential comes from a bulk run of its own. The plane waves fade out smoothly around 570 eV in r²SCAN, 330 eV in PBEsol, 570 eV in LAK and 330 eV in PBEsol+SOC. The conductance per area, G, is averaged over the electrons' energies at 300 K, with the atoms at rest, and is summed over 1,746 inequivalent k-points in r²SCAN, which the program refined. With G₁ and G₂ the perfect crystals' ballistic conductances, the specific resistance is 1/G − (1/G₁ + 1/G₂)/2, a formula that takes the arriving electrons' directions to be randomised. 1 fΩ m² is 10⁻¹⁵ Ω m².", "adhesion": "The work of adhesion parts two materials. A bare lead is left with a perfect, pure face, for which any atoms come from or go to its bulk. Each half keeps the stack's plane lattice, and was shaken and relaxed by r²SCAN, with no search for reconstructions. The energies are single points with 84 k-points and 0.15 eV of smearing, extrapolated to none, each with a search for lower electronic states, which tries other magnetic orders in r²SCAN only. PBEsol and RPBE use r²SCAN's structures, scaled evenly to their own mean volume of the two leads."}, "checks_and_errors": {"resistance": "This method missed its lab check. On sharp joins of 27 pairs of elemental metals, the main method differed from the resistances measured in cold, mostly sputtered multilayers by a factor of 1.8 on average, with 16 too high, and several off by over threefold. A magnet counted by a quarter of the sum of its two spins' resistances. Without the 4 pairs that mix most in those samples the mean factor was 1.6. Where two pairs' measurements differ by over 75%, it ordered them rightly 83% of the time. Through a layer of h-BN it was many orders of magnitude under the one measurement, whose transferred sheet may not have been in clean contact. We found no usable measurement for a conducting liner, a residue or a compound's join. As a second code, SIESTA with TBtrans repeated 88 of our smaller junctions in PBEsol, on the same structures and by the same formula. Of those, 53 had a liner or residue, and 81 were drawn at random. It gave no result on 2 more. It hadn't finished 2 more. Our DFT code's whole resistance differed from SIESTA's by a median 1.9%, and by at most 17%.", "adhesion": "Works of adhesion missed our lab check, on 12 similar pairs, nearly all with Cu. Clean cells at 0 K differed from the measurements, most of which were made hot, by 99% of their size on average (10 too high).", "our_tests_of_these_stacks": "In 12 stacks, longer leads with refined k-points moved the resistance by under 4%, but by 9% through graphene. In eight, denser k-points moved the work by under 1%. Relaxing 4 Å more of each lead moved the work by up to 3%, and the resistance by up to 4% in six joins and by 5, 9 and 21% through three crystalline films. In 12 joins drawn at random, a search of twice the effort from another seed found a form over 0.01 J/m² lower once, by 0.02 J/m². Another orientation can change both values far more. ", "limits": "A real join is often rough, mixed or contaminated. A small repeat has no widely spaced misfit dislocations, and fixes the crystals' orientation and strain."}, "layers_in_r²SCAN": {"lower Ir": {"crystal": "fcc", "surface_cells": 3, "principal_strains_in_the_plane_percent": [-1.9, -2.1], "strain_along_the_normal_percent": 1.0}, "upper MoSi2": {"crystal": "C11b", "surface_cells": 1, "principal_strains_in_the_plane_percent": [2.2, 2.0], "strain_along_the_normal_percent": -0.7, "least_angle_between_its_closest_rows_and_those_of_the_crystal_below_deg": 0}, "atoms_added_to_the_lower_and_the_upper_lead's_perfect_face": [0, 0]}, "resistance": {"by_method": {"r²SCAN": {"specific_resistance_fOhm_m2": 13.2, "conductance_per_fOhm_m2": 0.05612, "perfect_crystal's_ballistic_conductance_per_fOhm_m2": {"lower Ir": 1.96, "upper MoSi2": 0.116}, "percent_of_channels_reflected": {"lower Ir": 97.1, "upper MoSi2": 51.5}, "percent_that_must_reflect_for_want_of_a_channel_at_the_same_wavevector_of_this_cell": {"lower Ir": 94.0, "upper MoSi2": 0.0}, "program's_estimate_of_the_k_sum's_error_in_the_conductance_percent": 0.9}, "PBEsol": {"specific_resistance_fOhm_m2": 12.1, "conductance_per_fOhm_m2": 0.06093, "perfect_crystal's_ballistic_conductance_per_fOhm_m2": {"lower Ir": 1.98, "upper MoSi2": 0.123}, "percent_of_channels_reflected": {"lower Ir": 96.9, "upper MoSi2": 50.7}, "percent_that_must_reflect_for_want_of_a_channel_at_the_same_wavevector_of_this_cell": {"lower Ir": 94.0, "upper MoSi2": 0.0}, "program's_estimate_of_the_k_sum's_error_in_the_conductance_percent": 0.9}, "LAK": {"specific_resistance_fOhm_m2": 14.9, "conductance_per_fOhm_m2": 0.05025, "perfect_crystal's_ballistic_conductance_per_fOhm_m2": {"lower Ir": 1.93, "upper MoSi2": 0.106}, "percent_of_channels_reflected": {"lower Ir": 97.4, "upper MoSi2": 52.7}, "percent_that_must_reflect_for_want_of_a_channel_at_the_same_wavevector_of_this_cell": {"lower Ir": 94.0, "upper MoSi2": 0.0}, "program's_estimate_of_the_k_sum's_error_in_the_conductance_percent": 1.0}, "PBEsol+SOC": {"specific_resistance_fOhm_m2": 11.8, "conductance_per_fOhm_m2": 0.0618, "perfect_crystal's_ballistic_conductance_per_fOhm_m2": {"lower Ir": 1.89, "upper MoSi2": 0.122}, "percent_of_channels_reflected": {"lower Ir": 96.7, "upper MoSi2": 49.5}, "percent_that_must_reflect_for_want_of_a_channel_at_the_same_wavevector_of_this_cell": {"lower Ir": 94.0, "upper MoSi2": 0.0}, "program's_estimate_of_the_k_sum's_error_in_the_conductance_percent": 0.8}}, "range_across_methods_as_percent_of_their_mean": 23.9, "what_it_adds_to_a_via_of_10_by_10_nm_in_r²SCAN_ohm": 132, "specific_resistance_if_the_join_scattered_every_electron_at_random_from_r²SCAN's_leads_fOhm_m2": 4.58}, "adhesion": {"lower Ir | upper MoSi2": {"work_of_adhesion_J_m2": {"r²SCAN": 4.61, "PBEsol": 4.87, "RPBE": 3.93}, "work_functions_of_the_parted_faces_in_r²SCAN_eV": {"lower half": 5.59, "upper half": 4.16}}}, "other_low_forms": [{"r²SCAN_energy_over_the_given_form_J_m2": 0.039, "r²SCAN_specific_resistance_fOhm_m2": 14.4, "doubts": ["Some of these results are doubtful; see the notes after them."], "notes_on_the_results": {"doubts": ["In r²SCAN: a crystal has few channels. "]}}], "with_copper_for_comparison": {"Cu(111) | Ir(111)": {"specific_resistance_fOhm_m2": {"r²SCAN": 0.486, "PBEsol": 0.488, "LAK": 0.503, "PBEsol+SOC": 0.496}, "work_of_adhesion_J_m2": {"r²SCAN": 3.39, "PBEsol": 3.57, "RPBE": 2.62}}, "Cu(111) | MoSi2(110)": {"specific_resistance_fOhm_m2": {"r²SCAN": 14.8, "PBEsol": 13.5, "LAK": 16.3}, "work_of_adhesion_J_m2": {"r²SCAN": 2.84, "PBEsol": 3.14, "RPBE": 2.22}}}, "bonds_and_charges_in_r²SCAN": {"lower Ir | upper MoSi2": {"spacing_of_the_two_first_layers_A": 2.18, "their_ranges_of_heights_A": [0.42, 0.05], "pairs_of_the_two_materials": {"Ir-Si": {"shortest_A": 2.36, "within_3.02_A": {"per_nm2": 21.7, "mean_A": 2.49}}, "Ir-Mo": {"shortest_A": 2.71, "within_3.43_A": {"per_nm2": 21.7, "mean_A": 2.86}}}, "atoms_at_the_interface": {"lower Ir": {"Ir": {"atoms": 3, "mean_bader_charge_e": -0.45}}, "upper MoSi2": {"Mo": {"atoms": 1, "mean_bader_charge_e": 0.44}, "Si": {"atoms": 2, "mean_bader_charge_e": 0.44}}}}, "the leads' deeper relaxed planes": {"lower Ir": {"Ir": {"atoms": 6, "mean_bader_charge_e": 0.0}}, "upper MoSi2": {"Mo": {"atoms": 2, "mean_bader_charge_e": 0.21}, "Si": {"atoms": 4, "mean_bader_charge_e": -0.1}}}, "net_bader_charge_e_per_nm2": {"lower Ir": -7.2, "upper MoSi2": 7.2}}, "notes": ["In r²SCAN, PBEsol, LAK and PBEsol+SOC: a crystal has few channels. "], "structure": {"about": "The relaxed slab. Its first 6 atoms and its next 6 are perfect crystal, which the lower and the upper lead continue.", "cell_A": [[4.6186, 0.0, 0.0], [-2.3093, 3.9937, 0.0], [0.0, 0.0, 34.0]], "atoms_A": [["Ir", -0.772, 1.331, 8.743], ["Ir", 1.537, 0.0, 8.743], ["Ir", 1.537, 2.662, 8.743], ["Ir", -1.543, 2.662, 6.5], ["Ir", 0.767, 1.331, 6.5], ["Ir", 3.076, 0.0, 6.5], ["Mo", 0.364, 3.377, 24.447], ["Si", 2.674, 2.068, 24.447], ["Si", 0.364, 0.693, 24.447], ["Mo", -1.945, 3.377, 26.696], ["Si", 0.364, 2.068, 26.696], ["Si", 2.673, 0.693, 26.696], ["Ir", -0.788, 1.372, 15.828], ["Ir", 1.537, 0.041, 15.406], ["Ir", 1.521, 2.685, 15.405], ["Ir", -1.533, 2.647, 13.224], ["Ir", 0.752, 1.326, 13.195], ["Ir", 3.087, 0.008, 13.2], ["Ir", -2.308, 3.987, 10.952], ["Ir", 0.001, 2.663, 10.973], ["Ir", 2.305, 1.328, 10.98], ["Mo", -1.945, 3.379, 17.762], ["Si", 0.455, 2.062, 17.712], ["Si", 2.581, 0.697, 17.71], ["Mo", 0.363, 3.377, 19.949], ["Si", 2.677, 2.065, 19.954], ["Si", 0.356, 0.695, 19.953], ["Mo", -1.946, 3.377, 22.205], ["Si", 0.364, 2.068, 22.202], ["Si", 2.672, 0.692, 22.202]]}, "run_times": ["r²SCAN relaxation of a bulk crystal, in our DFT code, 2 runs (1 to 3 atoms): 6 to 21 s each on 8 vCPUs (AMD EPYC).", "r²SCAN relaxation of the bulk crystals on their common plane lattice, in our DFT code (3 atoms): 66 s on 16 vCPUs (AMD EPYC).", "search for the stack's forms with the learned potentials PET-MAD-XS and PET-MAD, 2 runs (30 atoms): 175 to 254 s each on 16 vCPUs (AMD EPYC, Intel Xeon).", "r²SCAN relaxation of the stack, in our DFT code, 5 runs (30 atoms): 70 to 281 s each on 16 vCPUs (AMD EPYC, Intel Xeon).", "r²SCAN single point, in our DFT code, 4 runs (15 to 30 atoms): 189 to 1,034 s each on 16 vCPUs (AMD EPYC, Intel Xeon).", "r²SCAN relaxation of one of the parted halves, in our DFT code, 2 runs (15 atoms): 19 to 28 s each on 16 vCPUs (AMD EPYC).", "PBEsol relaxation of a bulk crystal, in our DFT code (1 atoms): 5 s on 8 vCPUs (AMD EPYC).", "PBEsol relaxation of a bulk crystal, in our DFT code (3 atoms): 15 s on 16 vCPUs (AMD EPYC).", "PBEsol single point, in our DFT code, 3 runs (15 to 30 atoms): 108 to 223 s each on 16 vCPUs (AMD EPYC, Intel Xeon).", "RPBE relaxation of a bulk crystal, in our DFT code (1 atoms): 5 s on 8 vCPUs (AMD EPYC).", "RPBE relaxation of a bulk crystal, in our DFT code (3 atoms): 21 s on 16 vCPUs (AMD EPYC).", "RPBE single point, in our DFT code, 3 runs (15 to 30 atoms): 101 to 291 s each on 16 vCPUs (AMD EPYC, Intel Xeon).", "r²SCAN transmission in our DFT code, 4 runs (60 atoms): 490 to 3,184 s each on 16 vCPUs (AMD EPYC, Intel Xeon).", "PBEsol transmission in our DFT code, 2 runs (60 atoms): 268 to 2,276 s each on 16 vCPUs (AMD EPYC, Intel Xeon).", "LAK transmission in our DFT code, 2 runs (60 atoms): 1,722 to 1,783 s each on 16 vCPUs (Intel Xeon).", "PBEsol+SOC transmission in our DFT code (60 atoms): 89 s on one H100.", "PBEsol+SOC transmission in our DFT code (60 atoms): 3,167 s on 32 vCPUs (AMD EPYC)."]}